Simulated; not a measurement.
{"formula": "NaLaP4O12", "space_group": "P2_1/c", "property": "effective masses", "method": {"name": "r²SCAN without spin–orbit coupling or phonons, as the bare bands' conductivity masses, averaged over each edge's carriers at 300 K", "program": "The DFT code and BoltzTraP2 26.3.1"}, "notes": ["A carrier's mass is the harmonic mean over directions.", "The distance to the next band is the least at one k-point, among the states within 0.1 eV of the edge.", "Values are capped at 50 mₑ. A heavier mass is only rough, and the interpolation's noise can make it far too light.", "Coordinates of k are in the reciprocal axes of the conventional cell.", "The remaining notes are on the crystal's structure and ground state.", "The gap in r²SCAN is typically 20 to 30% too narrow, by our tests."], "caution": "Some of these results are doubtful; see the notes after them.", "values": {"electron_mass_mₑ": "over 50", "electron_masses_by_direction_mₑ": {"at 9° from the normal to the bc plane": "over 50", "along b": "over 50", "at 9° from c": "over 50"}, "electron_density_of_states_mass_mₑ": "over 50", "conduction_bottom_at": "zone-boundary point k = (0.5, 0, 0)", "distance_to_the_next_conduction_band_eV": 0.0, "hole_mass_mₑ": 10, "hole_masses_by_direction_mₑ": {"at 2° from the normal to the ab plane": 5.4, "along b": 11, "at 2° from a": "over 50"}, "hole_density_of_states_mass_mₑ": 12, "effective_density_of_valence_states_at_300_K_per_cm3": 1e+21, "valence_top_at": "near k = (0.33, 0, −0.33)", "distance_to_the_next_valence_band_eV": 0.0}, "structure": {"cell": {"a": 7.26, "b": 13.192, "c": 12.39, "beta": 125.45}, "sites": [["Na", "4e", 0.0664, 0.22, 0.0666], ["La", "4e", 0.4613, 0.2164, 0.9758], ["P", "4e", 0.005, 0.5988, 0.258], ["P", "4e", 0.1205, 0.6146, 0.735], ["P", "4e", 0.3355, 0.628, 0.1931], ["P", "4e", 0.4207, 0.0884, 0.6945], ["O", "4e", 0.0782, 0.5146, 0.7887], ["O", "4e", 0.082, 0.1437, 0.8985], ["O", "4e", 0.0953, 0.6216, 0.1703], ["O", "4e", 0.187, 0.6047, 0.4032], ["O", "4e", 0.1981, 0.164, 0.2914], ["O", "4e", 0.2133, 0.6901, 0.8436], ["O", "4e", 0.3095, 0.5795, 0.7149], ["O", "4e", 0.3107, 0.7102, 0.1029], ["O", "4e", 0.3372, 0.1599, 0.582], ["O", "4e", 0.3451, 0.523, 0.1316], ["O", "4e", 0.3514, 0.1075, 0.7848], ["O", "4e", 0.4792, 0.1333, 0.1629]], "relaxed_in": "r²SCAN", "starting_structure": "a calculated one from the Materials Project"}, "ground_state": {"method": "r²SCAN", "program": "dft", "energy_above_hull_meV_per_atom": 0, "magnetic_order": "none"}, "notes_on_the_results": {"notes": ["The conduction band comes within 0.02 eV of its bottom at a point near k = (0.33, 0, −0.33) too.", "Electrons, whose edge lies at the zone-boundary point k = (0.5, 0, 0): 680 mₑ at 9° from the normal to the bc plane, 910 along b and 1400 at 9° from c, with a harmonic mean of 910. Their band comes within 0.02 eV of that edge at a point near k = (0.33, 0, −0.33), where the gap counts as direct. Their density-of-states mass, with all bands and valleys, is 58 mₑ. At the edge's own wavevector, the next band lies 0.01 eV higher. Among the states within 0.1 eV of the edge, that vertical distance falls to zero.", "Holes, whose edge lies at a point near k = (0.33, 0, −0.33): 5.39 mₑ at 2° from the normal to the ab plane, 11.3 along b and 82 at 2° from a, with a harmonic mean of 10.5. Their density-of-states mass, with all bands and valleys, is 11.9 mₑ. At the edge's own wavevector, the next band lies 0.01 eV lower. Among the states within 0.1 eV of the edge, that vertical distance falls to zero.", "HSE06 puts the conduction bottom at Γ, so the electrons' masses may differ from these.", "A check of the slopes at some points suggests that the interpolation makes the electrons about 12% too heavy."], "on_the_method": {"known_error": "We have no test on bands as narrow as its electrons' and holes', whose masses depend strongly on the functional, and whose real carriers often hop as small polarons."}}, "run_times": {"this_property": ["r²SCAN single point with band energies, 6 runs (72 atoms, 12 k-points): from 10 s (bands at 2 k-points) to 3.2 min (bands at 320 k-points) on 16 vCPUs (AMD EPYC), summing to 9.5 min.", "BoltzTraP2, band interpolation and Boltzmann transport (72 atoms, 47 bands, 154 irreducible k-points): 9 s on 4 vCPUs (AMD EPYC).", "Together these used 2.6 vCPU-hours."]}}